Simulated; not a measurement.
{"defect": "a vacancy of O", "place": "4.7 Å from the electrode's outer plane at interface 1, in the monoclinic HfO₂", "stack": "monoclinic HfO₂(010) between TiN(001) electrodes with 3.7 more O per nm²", "series": ["A vacancy of O (3-fold in the interior), in a stack of monoclinic HfO₂(010) between TiN(001) electrodes with 3.7 more O per nm², by its depth"], "model": "The clean cell has 296 atoms and an area of 107 Å², with sides of 10.6 and 10.7 Å. It repeats the electrode and the oxide with no vacuum, so it's a shorted capacitor with two interfaces, whose outer planes of metal are 21.8 Å apart. The electrode is 5 atomic planes of rock-salt TiN(001). It's strained by +2.5% and −3.0% in the plane, to fit the oxide, which has r²SCAN's lattice. The oxide has 4 O atoms beyond its formula for each interface. From interface 1 to 2, its planes of 8 cations have 12, 16, 16, 16, 16, 16, 16 and 12 O atoms before, between and after them. The learned potential PET-MAD annealed its faces from 2200 K, with springs that kept the electrode whole and the layers from mixing. r²SCAN took the lowest of 3 such stacks, tried 14 local disturbances on it (none of the last round lowered it by over 0.06 eV), and relaxed its atoms and period. It is one model, and a real interface has many structures. ", "method": "Plane-wave PAW DFT, with waves that fade out about a cutoff of 510 eV and end at 561, a shifted 2×2×1 k-mesh and 0.2 eV of Gaussian smearing, extrapolated to none. The meta-GGA r²SCAN and the screened hybrid HSE06 each relaxed all the atoms, and the meta-GGA LAK is a single point on r²SCAN's structures. Each functional's last run had a search for lower electronic states, and a free spin unless a note says otherwise. A hybrid gives the oxide the widest gap of these, and is the least suited to the metal. The learned potential PET-MAD relaxed 9 starts at this site. r²SCAN relaxed 2 of the resulting forms and the unrelaxed site, and then the lowest with its ions moved as for a higher and a lower charge. HSE06 began from r²SCAN's lowest, from any near rival of another charge, from the unrelaxed site, and with those moves if a level lay near the Fermi level. Before r²SCAN's lowest form was chosen, another learned potential relaxed 64 distortions of the best so far, which gave no new form to try. The lattice is the clean stack's. Every formation energy includes r²SCAN's step to a 4×4×1 mesh, which is −0.00 eV. The oxide's band edges are its bulk's in the same functional, lined up by the potential at its inner atoms. The cell is neutral, so any charge on the defect comes from the electrodes, whose Fermi level sets it. Every value is for this cell's 9.4 × 10¹³ defects per cm², with no correction to a lone defect. Inside the oxide that density favours smaller charges, lowers a positive defect's levels and raises a negative one's. No value has vibrations or temperature.", "known_errors": "Against 10 measured barriers for electrons, in stacks with stoichiometric interfaces, HSE06 was 1.34 eV off on average (42% of their size), mostly too low. That failed our check, as it did no better between like cases than predicting no change. Against 8 measured barriers for electrons, in stacks with oxidised interfaces, HSE06 was 0.80 eV off on average (25% of their size), mostly too low. That failed our check, as it did no better between like cases than predicting no change. A defect's shift of the barrier had the measured sign in 9 of 9 cases in HSE06, as a median over sites, though 7 of those medians were under 0.1 eV. No formation energy or size of a shift was checked. Where this model's barriers differ from a real gate's, a defect inside the oxide can take another charge there, and its energy differs by about its charge times that. In r²SCAN, doubling the cell's area (at one k-point) lowered the formation energies of charged defects inside the oxide by 0.07 to 0.21 eV in HfO₂ (four cases, averaging 3.5% of their mean size) and by 0.4 to 0.5 eV in SiO₂ (three, 23%). It moved two in amorphous Al₂O₃ by −0.1 and +0.7 eV, the second of which had rebuilt the small cell's glass, and two at an interface by up to 0.06 eV. A harder search, from other random starts, agreed within 0.02 eV in 22 of 23 sampled cases, and lowered one O vacancy in a glass by 1.4 eV (23%). Both used only PET-MAD. Further starts from another learned potential lowered 5 of 50 cases by over 0.1 eV, by a median of 0.4 eV (19%) and up to 4.8, and the method says whether this case had those. No search annealed, so a lower form can still be missed, above all in a glass.", "notes": ["In HSE06 and r²SCAN the bonding also changed over 5 Å from the defect (N21–Hf278, N116–Hf130 and O258–Hf278), which is particular to this model, and the bands' shifts include that dipole. Atoms there moved by up to 0.7 Å, so in another cell the energy could differ by half an eV or more."], "conventions": "A formation energy exchanges atoms with O₂ molecules. Edges and peaks count from the Fermi level, and the near atoms' places from the defect, with z rising through the oxide from interface 1 to 2. The barrier runs from the Fermi level to the oxide's conduction edge, and HSE06's is for its own relaxed stack. The bands' shift fades towards a far electrode because the two are shorted. A peak is one in the density of Kohn–Sham states on the oxide's atoms near the defect, between −5 and +2.8 eV, and isn't a charge transition level. An orbital of both spins that lay wholly on those atoms would count as two states. The defect's charge state counts from the clean site, and is inferred from the count of electrons, the spin and the electrode's gain of Bader electrons, where those agree. Other charge states are given if they were found within 0.7 eV in r²SCAN, or 0.35 in HSE06. The electrode's gain is a tenth to four fifths of the charge, since the oxide's polarisation offsets part of it, and its outer layer can take part. The energy of moving this site's O atom elsewhere is the vacancy's formation energy plus that of the O in its new place, in a separate cell with r²SCAN's structure, so the two don't interact. A negative scavenging energy means that the electrode's interior would take it. An O that is added at the interface often takes another's site and pushes that one along it or into the oxide, so its energy depends on this model's structure.", "the_site_in_the_clean_stack_in_r²SCAN": [{"atom": "O152", "bonds_angstrom": ["Hf 1.99", "Hf 2.10", "Hf 2.12"], "bader_charge": -1.33}], "formation_energy_eV": {"HSE06": 4.63, "LAK": 4.86, "r²SCAN": 4.61}, "inferred_charge_state": {"HSE06": "+2", "LAK": "+2", "r²SCAN": "+2"}, "scavenging_energies_eV": {"on an inner site of the electrode's N, which is pushed towards the interface or into it": {"HSE06": 5.66, "LAK": 6.13, "r²SCAN": 5.53}, "in a vacancy of N that the electrode already has": {"HSE06": 0.83, "LAK": 0.67, "r²SCAN": 0.26}}, "moving_its_O_to_the_nearer_interface_eV": {"HSE06": 2.48, "LAK": 2.58, "r²SCAN": 2.29}, "electron_barrier_of_the_clean_interface_eV": {"HSE06": 1.87, "LAK": 1.81, "r²SCAN": 1.71}, "agreement_of_the_functionals": {"formation_energy": "the same sign in all, with a spread of 0.25 eV, or 5% of its mean size"}, "relaxed_structure": {"HSE06": {"bonds_angstrom": {"Hf135": {"O127": 1.97, "O145": 2.03, "O141": 2.12, "O123": 2.14, "O291": 2.2, "O139": 2.26}, "Hf156": {"O141": 2.0, "O140": 2.03, "O164": 2.06, "O146": 2.08, "O168": 2.11, "O171": 2.26}, "Hf160": {"O175": 2.04, "O147": 2.05, "O170": 2.05, "O164": 2.08, "O165": 2.09, "O144": 2.23}}, "distances_across_the_vacancy_angstrom": {"Hf135–Hf156": {"now": 4.05, "clean": 3.31}, "Hf156–Hf160": {"now": 3.53, "clean": 3.31}, "Hf135–Hf160": {"now": 5.09, "clean": 3.92}}, "new_bonds_between_host_atoms_angstrom": {"N21–Hf278": 2.67, "N98–Hf131": 2.65, "N116–Hf130": 2.31, "O122–Hf131": 2.43, "O126–Hf130": 2.27, "Hf132–O290": 2.63, "Hf135–O291": 2.2}, "broken_bonds_angstrom": {"Hf130–O141": 3.67, "Hf131–O143": 3.33, "O258–Hf278": 3.01}, "largest_move_of_a_host_atom_angstrom": {"within 5 Å": 1.01, "beyond": 0.72}, "near_atoms_angstrom": {"O141": [0.09, -1.77, -0.07], "Hf156": [-1.52, -1.04, 0.87], "O140": [-2.29, 0.27, -0.48], "Hf160": [0.28, 1.96, 1.31], "O164": [-1.29, 0.73, 1.91], "O139": [2.48, -0.21, -0.66], "O147": [1.46, 2.36, -0.32], "O175": [1.22, 0.72, 2.63], "Hf135": [1.51, -2.0, -1.63], "O144": [-1.07, 2.79, -0.26], "O171": [-0.16, -1.89, 2.47], "Hf131": [2.07, 1.3, -2.06], "O127": [1.42, -0.46, -2.86], "O122": [-0.21, 1.96, -2.57], "Hf132": [-2.29, 1.89, -1.85], "Hf157": [1.08, -3.18, 1.29], "O146": [-2.9, -2.23, -0.14], "O145": [2.55, -2.64, -0.01], "O123": [-0.29, -2.64, -2.6], "O168": [-2.76, -1.9, 2.34], "O170": [-0.96, 3.23, 2.35], "O165": [1.69, 3.2, 2.24], "O291": [3.14, -3.09, -2.65]}}, "r²SCAN": {"bonds_angstrom": {"Hf135": {"O127": 1.97, "O145": 2.03, "O141": 2.11, "O123": 2.14, "O291": 2.2, "O139": 2.27}, "Hf156": {"O141": 2.0, "O140": 2.02, "O164": 2.06, "O146": 2.09, "O168": 2.11, "O171": 2.25}, "Hf160": {"O175": 2.04, "O147": 2.05, "O170": 2.06, "O164": 2.08, "O165": 2.09, "O144": 2.22}}, "distances_across_the_vacancy_angstrom": {"Hf135–Hf156": {"now": 4.04, "clean": 3.3}, "Hf156–Hf160": {"now": 3.52, "clean": 3.32}, "Hf135–Hf160": {"now": 5.09, "clean": 3.93}}, "new_bonds_between_host_atoms_angstrom": {"N98–Hf131": 2.66, "N116–Hf130": 2.38, "O122–Hf131": 2.41, "O126–Hf130": 2.26, "Hf132–O290": 2.59, "Hf135–O291": 2.2}, "broken_bonds_angstrom": {"Hf130–O141": 3.62, "Hf131–O143": 3.31, "O258–Hf278": 3.01}, "largest_move_of_a_host_atom_angstrom": {"within 5 Å": 1.01, "beyond": 0.65}}}, "other_minima_without_the_electronic_search": {"HSE06": [{"eV_higher": 1.7}], "r²SCAN": [{"eV_higher": 1.98, "spin_in_the_oxide_muB": 0.1}]}, "electrons": {"HSE06": {"oxide_edges_nearest_the_defect_in_the_clean_stack_eV": {"valence": -3.81, "conduction": 1.87}, "those_edges_as_the_layer_of_defects_shifts_them_eV": {"valence": -3.82, "conduction": 1.86}, "peaks_that_it_adds_in_that_gap": [{"eV": 1.86, "state": "empty", "states_on_the_near_atoms": 1.5, "mostly_on": ["Hf160", "Hf156", "O164"]}], "bader_electrons_gained_by_the_electrode": 1.13, "bader_charges": {"Hf135": 2.76, "Hf156": 2.73, "Hf160": 2.72}, "their_changes_from_the_clean_stack": {"Hf135": 0.05, "Hf156": -0.04, "Hf160": -0.06}, "spin_on_the_near_atoms_muB": 0.0, "shift_of_the_oxide's_bands_eV_by_distance_from_that_interface": {"5 Å": -0.02, "9 Å": -0.01, "12 Å": 0.02, "15 Å": 0.07, "18 Å": 0.09}}, "LAK": {"oxide_edges_nearest_the_defect_in_the_clean_stack_eV": {"valence": -2.99, "conduction": 1.81}, "those_edges_as_the_layer_of_defects_shifts_them_eV": {"valence": -3.08, "conduction": 1.73}, "peaks_that_it_adds_in_that_gap": [{"eV": 1.53, "state": "empty", "states_on_the_near_atoms": 1.4, "mostly_on": ["Hf160", "Hf156"]}], "bader_electrons_gained_by_the_electrode": 1.1, "bader_charges": {"Hf135": 2.76, "Hf156": 2.73, "Hf160": 2.72}, "their_changes_from_the_clean_stack": {"Hf135": 0.04, "Hf156": -0.04, "Hf160": -0.07}, "spin_on_the_near_atoms_muB": 0.0, "shift_of_the_oxide's_bands_eV_by_distance_from_that_interface": {"5 Å": -0.09, "9 Å": -0.07, "12 Å": -0.02, "15 Å": 0.04, "18 Å": 0.06}}, "r²SCAN": {"oxide_edges_nearest_the_defect_in_the_clean_stack_eV": {"valence": -2.87, "conduction": 1.71}, "those_edges_as_the_layer_of_defects_shifts_them_eV": {"valence": -2.96, "conduction": 1.63}, "peaks_that_it_adds_in_that_gap": "none found", "bader_electrons_gained_by_the_electrode": 1.08, "bader_charges": {"Hf135": 2.71, "Hf156": 2.68, "Hf160": 2.67}, "their_changes_from_the_clean_stack": {"Hf135": 0.04, "Hf156": -0.05, "Hf160": -0.06}, "spin_on_the_near_atoms_muB": 0.0, "shift_of_the_oxide's_bands_eV_by_distance_from_that_interface": {"5 Å": -0.09, "9 Å": -0.06, "12 Å": -0.02, "15 Å": 0.04, "18 Å": 0.06}}}, "run_times": ["search of the defect's forms with the learned potential PET-MAD, 5 runs (295 to 297 atoms): 111 to 661 s each on 16 vCPUs (AMD EPYC).", "relaxation with r²SCAN, 20 runs (295 to 297 atoms): 136 to 667 s each on 16 vCPUs (AMD EPYC).", "single point with r²SCAN, 12 runs (295 to 297 atoms): 256 to 1,162 s each on 32 vCPUs (AMD EPYC).", "relaxation with r²SCAN, 2 runs (295 atoms): 31 to 39 s each on one H200.", "relaxation with r²SCAN, 3 runs (295 atoms): 555 to 1,229 s each on 32 vCPUs (AMD EPYC).", "relaxations with a learned potential, and not DFT, 5 runs (295 to 297 atoms): 9 to 16 s each on one shared H100.", "single point with HSE06, 2 runs (296 atoms): 221 to 417 s each on one H100.", "relaxation with HSE06 (296 atoms): 43 s on one H100.", "single point with HSE06, 5 runs (295 to 297 atoms): 176 to 423 s each on one H200.", "relaxation with HSE06, 3 runs (295 to 296 atoms): 48 to 78 s each on one H200.", "single point with LAK, 6 runs (295 to 297 atoms): 731 to 1,495 s each on 32 vCPUs (AMD EPYC).", "survey of an interstitial's places with the learned potential PET-MAD, 2 runs (297 atoms): 100 to 239 s each on 16 vCPUs (AMD EPYC).", "single point with PBEsol, 5 runs (295 to 297 atoms): 467 to 866 s each on 32 vCPUs (AMD EPYC)."]}